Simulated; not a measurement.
{"formula": "Li2MnOF3", "space_group": "P4_1", "property": "magnetocrystalline anisotropy and orbital moments", "method": {"name": "r²SCAN with spin–orbit coupling, in the projected form, by second variation, without the spins' canting", "program": "dft", "known_error": "Our tests hardly cover such a crystal, and so don't give its error. r²SCAN has no unique form for spins that can tilt. On 60 random magnets with small cells, in the DFT code but with older PAW data and coarser k-meshes, the spin–orbit part in its multicollinear form, which we trust less, differed from the projected form's by a median of 21%, and had the other sign for 6."}, "notes": ["These values belong to the calculated collinear order, which may well not be the real one, and another order would have others.", "The anisotropy is for 0 K, and includes the dipolar energy. We haven't tested the orbital moments against measurements.", "An element's sites are numbered as they come in the structure.", "The remaining notes are on the crystal's structure and ground state.", "In our tests on five chlorides and bromides, the gap in r²SCAN with a U was up to 1.5 eV too narrow. We have tested no fluoride, whose gap may be several eV too narrow.", "r²SCAN+U can choose the wrong magnetic order, or give one to a crystal that really has none."], "caution": "Some of these results are doubtful; see the notes after them.", "values": {"anisotropy_constant_MJ_per_m3": -0.49, "anisotropy_energy_meV_per_magnetic_atom": -0.22, "easy_plane_at_right_angles_to": "c", "direction_is_clear_of_the_known_error": null, "field_that_turns_it_out_of_the_plane_T": 1.9, "spin_magnetisation_T": 0.65, "orbital_moments_μB": {"spins along c": {"Mn": -0.004}, "spins along a": {"Mn": -0.011}}}, "structure": {"cell": {"a": 5.939, "c": 8.13}, "sites": [["Li", "4a", 0.0177, 0.2305, 0], ["Li", "4a", 0.2425, 0.7348, 0.1134], ["Mn", "4a", 0.2432, 0.5027, 0.7508], ["O", "4a", 0.28, 0.4654, 0.9766], ["F", "4a", -0.0045, 0.7565, 0.7366], ["F", "4a", 0.024, 0.2598, 0.7515], ["F", "4a", 0.2192, 0.4994, 0.5087]], "relaxed_in": "r²SCAN+U (U = 1.7 eV on Mn)", "starting_structure": "a calculated one from the Materials Project"}, "ground_state": {"method": "r²SCAN+U", "program": "dft", "energy_above_hull_meV_per_atom": 49, "magnetic_order": "ferromagnetic", "kind_of_order_is_decided_in_this_method": false}, "notes_on_the_results": {"notes": ["These values may be far off, even in sign, since it is an insulator whose Mn has 4 of one spin's d orbitals, and none of the other's, over 80% full.", "Spin–orbit coupling is added to the collinear state by second variation. In r²SCAN the spin moments within atomic spheres are Mn 3.26, F1 0.06, F3 0.05 μB. This calculation leaves out the U, so its moments and gap differ from the ground state's. Without spin–orbit coupling, and on a rough k-mesh, the gap is about 1.7 eV.", "The spins come out lying in the plane at right angles to c. Along c they cost 0.218 meV per magnetic atom more, so K = −0.49 MJ/m³. In our tests on insulators semilocal functionals have missed by as much as this K, so which direction is easiest is in some doubt.", "In meV per magnetic atom, the energy along a less that along c is made of −0.239 from spin–orbit coupling in second variation and +0.021 from the dipolar fields between the atoms (without a sample's shape). Half the change in each element's spin–orbit energy is Li +0.000, Mn −0.251, O +0.005, F +0.006. That splits what two elements cause together equally between them, and would add up to the first part if second order were exact.", "Orbital moments are means over a site's atoms, projected on orthogonalised (Löwdin) atomic orbitals, in second variation, and positive where parallel to the atom's spin.", "As a magnet it has no easy axis, and so no magnetic hardness.", "The dipolar part is summed over the spin density of the run without spin–orbit coupling. It leaves out each atom's field on itself, taking an atom to be all the points that lie nearest to it. With touching spheres as the atoms, it would be +0.011 meV per magnetic atom, in place of +0.021.", "In its projected form, r²SCAN sees the spin density only along the direction that is being tested, so a tilt of the spins away from that direction has no exchange field. Symmetry lets the spins cant when they lie along some of these directions. The projected form leaves out the energy of that canting, which can exceed the whole anisotropy, and reverse its sign. Second variation in the multicollinear form, which includes canting but can also give an ion a false anisotropy, above all one of spin ½, would make the whole energy along a less that along c −0.214 meV per magnetic atom, in place of −0.218.", "The finest k-mesh has 256 points, with a smearing of 0.05 eV. The directions are compared by their free energies at that smearing. The PAW data and the cutoff, of 627 eV, are the defaults of the DFT code.", "The remaining notes are on the crystal's structure and ground state.", "The magnetic order is undecided, since the lowest states are too close to rank with confidence.", "The gap depends on the order: in r²SCAN+U and on the same k-points, another state, with opposed spins and no net moment, has a gap that is 0.07 eV wider."]}, "run_times": {"this_property": ["r²SCAN single point (28 atoms, 32 k-points, spin-polarised): 72 s on 4 vCPUs (Intel Xeon).", "NumPy and SciPy, dipolar sum over the spin density: 72 s on 4 vCPUs (Intel Xeon).", "r²SCAN single point with force-theorem magnetic anisotropy, continued from the converged state, 3 runs (28 atoms, 32 k-points, spin-polarised): from 4.4 min to 17 min (256-point k-mesh for the non-self-consistent bands) on 4 vCPUs (Intel Xeon), summing to 33 min.", "Together these used 2.4 vCPU-hours."]}}